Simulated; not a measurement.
{"formula": "Ca5Ag2Ga", "space_group": "I4/mcm", "property": "Bader charges", "method": {"name": "r²SCAN, with Bader's analysis of the density", "program": "our DFT code", "known_error": "In our tests on over 100 crystals, our DFT code's and VASP's mean charges of an element differed by 0.01 e in the median, and by about 0.3 e at most, in perchlorates, where our DFT code's match a calculation with all the electrons."}, "notes": ["A Bader charge is not an oxidation state: in a salt it's usually smaller, and in an alloy it also counts how the atoms share the space.", "Our own script averages the atoms' charges, and gives any maximum of the density on a bond between two like atoms of a non-metal or metalloid to those atoms.", "Electrons between the atoms, as in an electride, count as an atom's unless the density has a maximum there."], "structure": {"cell": {"a": 7.949, "c": 14.802}, "sites": [["Ca", "4c", 0, 0, 0], ["Ca", "16l", 0.1723, 0.6723, 0.1466], ["Ag", "8h", 0.377, 0.877, 0], ["Ga", "4a", 0, 0, 0.25]], "relaxed_in": "r²SCAN", "starting_structure": "a calculated one from the Alexandria database"}, "values": {"mean_charges_e": {"Ca": 1.27, "Ag": -1.74, "Ga": -2.85}, "mean_basin_volumes_Å3": {"Ca": 17.7, "Ag": 41.4, "Ga": 62.7}}, "ground_state": {"method": "r²SCAN", "program": "our DFT code", "energy_above_hull_meV_per_atom": 0, "magnetic_order": "none"}, "run_times": {"this_property": ["Our DFT code, r²SCAN single point with Bader charges (16 atoms, 200 k-points): 52 s on 4 vCPUs (AMD EPYC)."]}}